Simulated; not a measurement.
{"formula": "IF7", "space_group": "Aea2", "property": "Bader charges", "method": {"name": "r²SCAN+rVV10, with Bader's analysis of the density", "program": "our DFT code", "known_error": "In our tests on over 100 crystals, our DFT code's and VASP's mean charges of an element differed by 0.01 e in the median, and by about 0.3 e at most, in perchlorates, where our DFT code's match a calculation with all the electrons."}, "notes": ["A Bader charge is not an oxidation state: in a salt it's usually smaller, and in an alloy it also counts how the atoms share the space.", "Our own script averages the atoms' charges, and gives any maximum of the density on a bond between two like atoms of a non-metal or metalloid to those atoms.", "The values leave out spin–orbit coupling.", "The remaining notes are on the crystal's structure and ground state.", "In a crystal of molecules, the gap in r²SCAN+rVV10 was typically 35 to 45% narrower than by G₀W₀ in our tests."], "values": {"mean_charges_e": {"I": 4.09, "F": -0.58}, "mean_basin_volumes_Å3": {"I": 7.4, "F": 14.6}}, "structure": {"cell": {"a": 8.797, "b": 8.452, "c": 5.93}, "sites": [["I", "4a", 0, 0, 0], ["F", "4a", 0, 0, 0.3152], ["F", "8b", 0.1004, 0.08, 0.745], ["F", "8b", 0.1044, 0.1825, 0.0907], ["F", "8b", 0.1676, 0.3736, 0.5114]], "relaxed_in": "r²SCAN+rVV10", "starting_structure": "a calculated one from the Materials Project"}, "ground_state": {"method": "r²SCAN+rVV10", "program": "our DFT code", "energy_above_hull_meV_per_atom": 0, "magnetic_order": "none"}, "run_times": {"this_property": ["Our DFT code, r²SCAN+rVV10 single point with Bader charges (16 atoms, 180 k-points): 51 s on 4 vCPUs (Intel Xeon)."]}}